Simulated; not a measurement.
{"formula": "Cs3Ru2Cl9", "space_group": "P6_3/mmc", "property": "relaxed structure and formation energy", "method": {"name": "r²SCAN+rVV10", "program": "dft", "known_error": "On compounds with a large volume per atom in our tests, it missed measured formation enthalpies by 0.06 eV per atom and volumes by 1.7% on average. Its competing phases and elements may have used any of our builds. Put on one zero, their energies agreed within 0.13 meV per atom in nine of ten, but about one magnetic run in fifty ended in another state."}, "notes": ["A learned potential took the relaxation's first steps, and DFT finished it. No distortion of lower symmetry was looked for, except any that an order of spins or orbitals brings, so the crystal may be unstable against one.", "The hull is built from a list of measured and predicted phases of these elements, in the same method. Most of those were relaxed by a learned potential and then loosely by DFT, which in a few left the potential's cell as it was.", "In our tests the cohesive energies of 22 transition metals missed by 0.4 eV per atom on average, and a compound carries its elements' errors in proportion.", "A label such as Cs1 counts that element's sites, in the structure's order.", "The formation energy is relative to bcc Cs, hcp Ru and Cl₂ molecules.", "Our list of phases has no other structure of this formula, so none was compared."], "caution": "Some of these results are doubtful; see the notes after them.", "values": {"formation_energy_eV_per_atom": -1.57, "energy_above_hull_meV_per_atom": 0, "cohesive_energy_eV_per_atom": 3.54, "band_gap_eV": 0.65, "gap_is_direct": false, "least_direct_gap_eV": 0.7, "density_g_per_cm3": 3.95, "volume_Å3_per_atom": 27.63, "magnetic_order": "none", "dimensions_of_bonding": 3, "is_polar": false, "nearest_neighbours_Å": {"Ru–Cl": 2.34, "Cs–Cl": 3.5}, "neighbours": {"Cs1": "12 Cl (6 at 3.50 and 6 at 3.59 Å) [CsCl₁₂ anticuboctahedron]", "Cs2": "12 Cl (3 at 3.52, 6 at 3.61 and 3 at 3.71 Å) [CsCl₁₂ cuboctahedron]", "Ru": "6 Cl (3 at 2.34 and 3 at 2.40 Å) and 1 Ru at 2.65 Å [RuCl₆ octahedron]", "Cl1": "2 Ru at 2.40 Å (67° apart) and 4 Cs (2 at 3.59 and 2 at 3.71 Å)", "Cl2": "1 Ru at 2.34 Å and 4 Cs (1 at 3.50, 1 at 3.52 and 2 at 3.61 Å)"}, "lowest_mixture_of_other_formulas": [{"formula": "Cs2RuCl6", "space_group": "Fm-3m", "share_of_atoms": 0.964, "formation_energy_eV_per_atom": -1.617, "structure_is_by_analogy": true}, {"formula": "Ru", "share_of_atoms": 0.036}], "energy_above_that_mixture_meV_per_atom": -11}, "measured": ["Measured at an unlisted temperature: a = 7.221 Å and c = 17.556 Å (Revue de Chimie Minerale 18, 27, 1981; COD 1529793). The relaxed volume is 2.4% smaller. In the measured cell, the relaxed fractional coordinates put every atom within 0.05 Å of its measured place.", "Measured: volume 28.31 Å³/atom (diffraction)."], "structure": {"cell": {"a": 7.183, "c": 17.314}, "sites": [["Cs", "2b", 0, 0, 0.25], ["Cs", "4f", "1/3", "2/3", 0.0756], ["Ru", "4f", "1/3", "2/3", 0.6736], ["Cl", "6h", 0.506, 0.012, 0.25], ["Cl", "12k", 0.1799, 0.3598, 0.595]], "relaxed_in": "r²SCAN+rVV10", "before_relaxation": {"source": "a measured one from the Crystallography Open Database", "space_group": "P6_3/mmc", "cell": {"a": 7.221, "c": 17.556}, "sites": [["Cs", "2b", 0, 0, 0.25], ["Cs", "4f", "1/3", "2/3", 0.0746], ["Ru", "4f", "1/3", "2/3", 0.6724], ["Cl", "6h", 0.5096, 0.0192, 0.25], ["Cl", "12k", 0.1807, 0.3614, 0.5961]]}}, "notes_on_the_results": {"notes": ["With a gap as narrow as this crystal's, r²SCAN+rVV10 can put the wrong valley lowest, as it does in Ge.", "Through its 6 Cl, Ru shares a face with 1 Ru. That count leaves out Cs.", "The relaxed crystal is itself among the listed phases, one from the Materials Project, and the Materials Project or the COD lists a sample in its space group.", "No lower state came from starting with parallel or opposed spins.", "The band gap is indirect, from M to Γ. The least direct gap lies at M.", "At its size, the gap in r²SCAN+rVV10 is typically 20 to 40% too narrow, by our tests, and can be under half the real one."]}, "run_times": {"relaxation_and_ground_state": ["r²SCAN+rVV10 single point, 4 runs (28 atoms): from 12 s (81 k-points) to 21 s (32 k-points, spin-polarised) on 16 vCPUs (AMD EPYC), summing to 70 s.", "r²SCAN+rVV10 single point (28 atoms, 32 k-points, light settings): 19 s on 4 vCPUs (AMD EPYC).", "r²SCAN+rVV10 relaxation (28 atoms, 32 k-points, 6 steps): 20 s on 16 vCPUs (AMD EPYC).", "r²SCAN+rVV10 single point with band energies, 2 runs (28 atoms, 50 k-points): 12 s (bands at 8 k-points) and 27 s (bands at 37 k-points) on 16 vCPUs (AMD EPYC).", "Together these used 36 vCPU-minutes."]}}